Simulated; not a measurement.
{"formula": "Na2HgMnBr6", "space_group": "R3", "property": "Bader charges", "method": {"name": "r²SCAN+U+rVV10 (U = 1.7 eV on Mn), with Bader's analysis of the density", "program": "our DFT code", "known_error": "In our tests on over 100 crystals, our DFT code's and VASP's mean charges of an element differed by 0.01 e in the median, and by about 0.3 e at most, in perchlorates, where our DFT code's match a calculation with all the electrons."}, "notes": ["A Bader charge is not an oxidation state: in a salt it's usually smaller, and in an alloy it also counts how the atoms share the space.", "Our own script averages the atoms' charges, and gives any maximum of the density on a bond between two like atoms of a non-metal or metalloid to those atoms.", "The values leave out spin–orbit coupling.", "The remaining notes are on the crystal's structure and ground state.", "In our tests on five chlorides and bromides, the gap in r²SCAN with a U was up to 1.5 eV too narrow.", "r²SCAN+U+rVV10 can choose the wrong magnetic order, or give one to a crystal that really has none."], "structure": {"cell": {"a": 7.139, "c": 18.875}, "sites": [["Na", "3a", 0, 0, 0], ["Na", "3a", 0, 0, 0.4939], ["Hg", "3a", 0, 0, 0.1995], ["Mn", "3a", 0, 0, 0.6954], ["Br", "9b", -0.0018, 0.3686, 0.4343], ["Br", "9b", 0.0431, 0.6866, 0.2702]], "relaxed_in": "r²SCAN+U+rVV10 (U = 1.7 eV on Mn)", "starting_structure": "a calculated one from the Alexandria database"}, "values": {"mean_charges_e": {"Na": 0.87, "Hg": 0.79, "Mn": 1.36, "Br": -0.65}, "mean_basin_volumes_Å3": {"Na": 9.5, "Hg": 21.6, "Mn": 12.5, "Br": 37.2}}, "ground_state": {"method": "r²SCAN+U+rVV10", "program": "our DFT code", "energy_above_hull_meV_per_atom": 47, "magnetic_order": "antiferromagnetic"}, "run_times": {"this_property": ["Our DFT code, r²SCAN+U+rVV10 single point with Bader charges (20 atoms, 100 k-points, spin-polarised): 2.1 min on 16 vCPUs (Intel Xeon)."]}}